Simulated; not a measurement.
{"formula": "MoPd4Au", "space_group": "Pmmm", "property": "plasma frequency and Fermi velocity", "method": {"name": "r²SCAN", "program": "The DFT code and BoltzTraP2 26.3.1", "known_error": "In our tests on 28 metals, its plasma frequencies missed the measured ones by 13% in the median and were mostly too high, most of all in the magnets Fe and FeSn, at 1.7 and 2.6 times the measured."}, "notes": ["BoltzTraP2 interpolated the bands from 2448 irreducible k-points. The sums over the Fermi surface are at 300 K, without spin–orbit coupling. The plasma frequency is Drude's, unscreened. All electrons are taken to have one mean free path λ, which isn't calculated. Correlations that make electrons heavier are left out."], "values": {"plasma_frequency_eV": 4.92, "rms_fermi_velocity_1e5_m_per_s": 4.97, "resistivity_times_mean_free_path_1e-16_ohm_m2": 10.9, "lowest_plasma_frequency_eV": 3.8, "highest_plasma_frequency_eV": 6.18, "resistivity_times_mean_free_path_along_best_axis_1e-16_ohm_m2": 7.28, "resistivity_times_mean_free_path_along_worst_axis_1e-16_ohm_m2": 18.4}, "structure": {"cell": {"a": 2.779, "b": 3.982, "c": 8.285}, "sites": [["Mo", "1a", 0, 0, 0], ["Pd", "2q", 0, 0, 0.3213], ["Pd", "2t", 0.5, 0.5, 0.16], ["Au", "1h", 0.5, 0.5, 0.5]], "relaxed_in": "r²SCAN", "starting_structure": "a calculated one from the Alexandria database"}, "ground_state": {"method": "r²SCAN", "program": "dft", "energy_above_hull_meV_per_atom": 0, "magnetic_order": "none"}, "notes_on_the_results": {"notes": ["The plasma frequency is 6.18 eV along a, 4.48 along b and 3.80 along c, with a root mean square of 4.92. On their own k-mesh, these sums have 0.57 states per eV and atom at the Fermi level.", "The resistivity times λ is 7.28 × 10⁻¹⁶ Ω m² along a, 11.8 along b and 18.4 along c, with a harmonic mean of 10.9."]}, "run_times": {"this_property": ["r²SCAN single point with band energies, 4 runs (6 atoms, 480 k-points): from 21 s (bands at 150 k-points) to 27 s (bands at 320 k-points) on 4 vCPUs (AMD EPYC), summing to 96 s.", "r²SCAN single point with band energies, 4 runs (6 atoms, 480 k-points): from 11 s (bands at 378 k-points) to 17 s (bands at 1,224 k-points) on 16 vCPUs (AMD EPYC), summing to 57 s.", "BoltzTraP2, band interpolation and Boltzmann transport, 4 runs (6 atoms): from 9 s (7 bands, 150 irreducible k-points) to 34 s (8 bands, 2,448 irreducible k-points) on 4 vCPUs (Intel Xeon), summing to 61 s.", "Together these used 26 vCPU-minutes."]}}